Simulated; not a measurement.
{"formula": "Sr6Bi3As", "space_group": "P2_1/c", "property": "effective masses", "method": {"name": "r²SCAN+rVV10 without spin–orbit coupling or phonons, as the bare bands' conductivity masses, averaged over each edge's carriers at 300 K", "program": "The DFT code and BoltzTraP2 26.3.1", "known_error": "Without spin–orbit coupling, masses in compounds of Tl, Pb, Bi, Po or At can be far off, and in our tests on two lead chalcogenides were about four times the measured ones or more."}, "notes": ["A carrier's mass is the harmonic mean over directions.", "The distance to the next band is the least at one k-point, among the states within 0.1 eV of the edge.", "Spin–orbit coupling on its heavy atoms can change the masses markedly.", "The remaining notes are on the crystal's structure and ground state.", "The ground state's two gaps alone don't show whether spin–orbit coupling has inverted the bands.", "Without spin–orbit coupling, the gap in r²SCAN+rVV10 of a compound of Pb, Bi or Po can be far wider than the real one, as it is in PbTe and Bi₂Te₃.", "With spin–orbit coupling a gap in r²SCAN+rVV10 is usually too narrow, unless the bands are inverted, so it needn't be nearer the real one than the gap without."], "caution": "Some of these results are doubtful; see the notes after them.", "structure": {"cell": {"a": 8.104, "b": 8.693, "c": 14.028, "beta": 124.89}, "sites": [["Sr", "4e", 0.1288, 0.1803, 0.4355], ["Sr", "4e", 0.2525, 0.6983, 0.4281], ["Sr", "4e", 0.4008, 0.0692, 0.2587], ["Bi", "2a", 0, 0, 0], ["Bi", "4e", 0.2222, 0.0788, 0.7477], ["As", "2d", 0.5, 0, 0.5]], "relaxed_in": "r²SCAN+rVV10", "starting_structure": "a calculated one from the Alexandria database"}, "values": {"electron_mass_mₑ": 0.14, "electron_masses_by_direction_mₑ": {"at 9° from c": 0.13, "along b": 0.14, "at 9° from the normal to the bc plane": 0.15}, "electron_density_of_states_mass_mₑ": 0.13, "effective_density_of_conduction_states_at_300_K_per_cm3": 1.2e+18, "conduction_bottom_at": "Γ", "distance_to_the_next_conduction_band_eV": 0.53, "hole_mass_mₑ": 1.6, "hole_masses_by_direction_mₑ": {"at 7° from c": 0.82, "along b": 2.4, "at 7° from the normal to the bc plane": 4.0}, "hole_density_of_states_mass_mₑ": 1.7, "effective_density_of_valence_states_at_300_K_per_cm3": 5.8e+19, "valence_top_at": "Γ", "distance_to_the_next_valence_band_eV": 0.0}, "ground_state": {"method": "r²SCAN+rVV10", "program": "dft", "energy_above_hull_meV_per_atom": 54, "magnetic_order": "none"}, "notes_on_the_results": {"notes": ["Spin–orbit coupling may invert these bands, which would make these masses false."]}, "run_times": {"this_property": ["r²SCAN+rVV10 single point with band energies, 6 runs (20 atoms, 36 k-points): from 14 s (bands at 25 k-points) to 1.9 min (bands at 320 k-points) on 16 vCPUs, summing to 6.3 min.", "BoltzTraP2, band interpolation and Boltzmann transport (20 atoms, 9 bands, 569 irreducible k-points): 13 s on 4 vCPUs (AMD EPYC).", "Together these used 1.7 vCPU-hours."]}}